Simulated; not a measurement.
{"formula": "AcFeN3", "space_group": "C2/m", "property": "band gap", "method": {"name": "HSE06, without phonons or spin–orbit coupling, but for the values that name the coupling", "program": "dft", "known_error": "In our tests on 44 magnetic insulators of 3d metals, HSE06 missed the measured gap, mostly an edge of absorption, by 0.7 eV on average, and was usually too wide."}, "notes": ["Whether the gap is direct is judged in the zone of the magnetic cell, which is twice as large as the crystal's primitive cell and folds its bands.", "HSE06 can open a false gap in a magnetic chalcogenide, pnictide or intermetallic compound of V, Cr, Fe, Co or Ni that is really a metal, or make a real gap far too wide: in one of our tests three times the measured one.", "That is with the moments along c, and is only an estimate, since a magnet's band edges may be other states in the two methods.", "The remaining notes are on the crystal's structure and ground state.", "r²SCAN can choose the wrong magnetic order, or give one to a crystal that really has none."], "caution": "The crystal's structure or ground state is in some doubt; see the notes after the results.", "structure": {"cell": {"a": 11.041, "b": 4.203, "c": 7.456, "beta": 99.78}, "sites": [["Fe", "4i", 0.0372, 0, 0.1523], ["Ac", "4i", 0.3234, 0, 0.2234], ["N", "4i", 0.1014, 0, 0.376], ["N", "4i", 0.128, 0, 0.9653], ["N", "4i", 0.1538, 0, 0.5306]], "relaxed_in": "r²SCAN", "starting_structure": "a calculated one from the Alexandria database"}, "values": {"band_gap_eV": 2.0, "gap_type": "indirect", "least_direct_gap_eV": 2.04, "band_gap_with_spin_orbit_eV": 2.0}, "ground_state": {"method": "r²SCAN", "program": "dft", "energy_above_hull_meV_per_atom": 163, "band_gap_eV": 1.18, "band_gap_with_spin_orbit_eV": 1.17, "magnetic_order": "antiferromagnetic"}, "notes_on_the_results": {"notes": ["Spin–orbit coupling doesn't change the gap in r²SCAN on this structure, and so is taken not to change HSE06's.", "The remaining notes are on the crystal's structure and ground state.", "In its magnetic order, a distortion strains the crystal by up to 1.0% and shifts atoms by up to 0.03 Å, which is averaged out in the structure that is given."]}, "run_times": {"this_property": ["HSE06 single point with band energies (20 atoms, 18 k-points, bands at 8 k-points, spin-polarised): 74 s on 32 vCPUs (AMD EPYC)."]}}